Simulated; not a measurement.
{"formula": "SrCaFe(PO4)2", "space_group": "P-1", "property": "magnetic ground state among collinear orders", "method": {"name": "r²SCAN+U (U = 2.5 eV on Fe)", "program": "dft", "known_error": "On oxides and halides with a U in our tests, it told rightly whether a magnet has a net moment or is an antiferromagnet in 158 of 184, missed measured ordered moments by 0.3 μB on average, and gave an order to 10 of 11 that really have none. Its competing phases and elements may have used one too. Put on one zero, their energies agreed within 0.13 meV per atom in nine of ten, but about one magnetic run in fifty ended in another state."}, "notes": ["The moments are spins alone, and a site's is that within a sphere whose radius is about 0.4 of its atom's shortest bond.", "A label such as O1 counts that element's sites, in the structure's order.", "In our tests on oxides, the gap in r²SCAN with a U missed measured ones by 0.5 eV on average, and was about as often too wide as too narrow."], "caution": "Some of these results are doubtful; see the notes after them.", "values": {"magnetic_order": "antiferromagnetic", "kind_of_order_is_decided_in_this_method": true, "net_moment_μB_per_formula_unit": 0.0, "site_moments_μB": {"Fe": [3.38, -3.38], "O1": [0.03, -0.03], "O3": [0.04, -0.04]}, "list_of_orders": [{"order": "the ground state's order (spins opposed in none of the Fe–Fe pairs at 3.17 Å, all at 4.38 Å, all at 4.91 Å and none at 7.99 Å)", "energy_meV_per_magnetic_atom": -1.6}, {"order": "spins opposed in none of the Fe–Fe pairs at 3.17 Å, all at 4.38 Å, all at 4.91 Å and all at 7.99 Å", "energy_meV_per_magnetic_atom": -1.6}, {"order": "spins opposed in none of the Fe–Fe pairs at 3.17 Å, none at 4.38 Å, all at 4.91 Å and none at 7.99 Å", "energy_meV_per_magnetic_atom": -0.9}, {"order": "spins opposed in none of the Fe–Fe pairs at 3.17 Å, none at 4.38 Å, all at 4.91 Å and all at 7.99 Å", "energy_meV_per_magnetic_atom": -0.9}, {"order": "parallel spins", "energy_meV_per_magnetic_atom": 0}, {"order": "spins opposed in all of the Fe–Fe pairs at 3.17 Å, all at 4.38 Å, none at 4.91 Å and all at 7.99 Å", "energy_meV_per_magnetic_atom": 0.5}]}, "structure": {"cell": {"a": 5.628, "b": 6.863, "c": 9.485, "alpha": 109.29, "beta": 101.3, "gamma": 98.47}, "sites": [["Sr", "2i", 0.2336, 0.1928, 0.438], ["Ca", "2i", 0.4858, 0.5826, 0.8378], ["Fe", "2i", 0.1296, 0.8405, 0.0582], ["P", "2i", 0.1164, 0.5843, 0.2813], ["P", "2i", 0.3398, 0.0362, 0.797], ["O", "2i", 0.079, 0.4166, 0.1155], ["O", "2i", 0.1104, 0.4573, 0.658], ["O", "2i", 0.128, 0.963, 0.865], ["O", "2i", 0.1589, 0.8035, 0.2702], ["O", "2i", 0.2384, 0.001, 0.628], ["O", "2i", 0.353, 0.5547, 0.3785], ["O", "2i", 0.4534, 0.0906, 0.1864], ["O", "2i", 0.4706, 0.271, 0.8999]], "relaxed_in": "r²SCAN+U (U = 2.5 eV on Fe)", "starting_structure": "a calculated one from the Materials Project"}, "ground_state": {"method": "r²SCAN+U", "program": "dft", "energy_above_hull_meV_per_atom": 15}, "notes_on_the_results": {"notes": ["By their coarse meshes of k-points, the list's energies can be several meV off.", "The lowest calculated mixture of competing phases rests on the fitted energy of Fe, with which that metal's compounds are usually off by 0.1 eV for each of its atoms, and seldom by over 0.3. Alloys and other metal-rich compounds of Fe are left out in r²SCAN+U, and one of them might lower the mixture.", "Spins are parallel out to 3.17 Å, and opposed in all of the Fe–Fe pairs at 4.38 Å and in all at 4.91 Å. The spins form alternating (111) layers, 3.0 Å apart.", "This is the lowest state found from 17 collinear starts. The list's distances and energies, per Fe, are from rougher runs with fewer k-points, on the structure relaxed from parallel spins. With the full k-points, and relaxed only where that promised a gain, this state lies 1.6 meV per Fe below parallel spins. Relaxing this order promised next to no gain, so its structure is the one to which the parallel start relaxed. The list leaves out further states, from −0.7 up.", "The electrons with a U may settle in several states, and this is the lowest that a search found in this cell."]}}